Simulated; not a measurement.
{"material": "amorphous Al₂SiO₅", "defect": "interstitial F", "method": "These results are calculated by density functional theory, in the hybrid HSE06 unless a key names another functional. The film is modelled by 6 periodic cells, with no surface, which were chosen from 8 for a low energy, a wide gap and few dangling bonds. First the learned potential PET-MAD-S 1.6 quenched them from the melt at about 70 K/ps, with springs to keep hot anions from pairing. r²SCAN then aged each by keeping whichever of over 100 local disturbances lowered it, and r²SCAN+rVV10 relaxed it to zero stress. Plain r²SCAN then relaxed its atoms once more. Each site is a random hollow of a cell. The film only relaxes about the defect, and isn't melted or annealed with it, so an impurity that was there during growth may be bonded otherwise. The search can move the defect by a bond or more, and to another place at each charge. Our plane-wave PAW DFT code relaxed each charge at fixed volume and spin, first in r²SCAN (500 eV) from distorted starts and from the neighbouring charges' structures, and then in HSE06 (450 eV) from the best of those, at the k-point (¼, ¼, ¼), with Γ too for the band edges. Spin–orbit coupling and zero-point motion are left out. Charged cells have Kumagai and Oba's correction, and vertical levels that of Gake et al., both in our own code, with the film's dielectric constants from perturbation theory in r²SCAN, at Γ in one to three of its cells.", "known_error": "In our tests, mostly on vacancies, H and main-group guests in oxides and nitrides, a site's thermodynamic level in HSE06 moved by 0.05 eV in VASP at the same structures (root mean square), by 0.2 in a cell four times as large, and by 0.2 with 60% more starts, which moved a mean of six sites by 0.1. Most hardly moved, and a few by 1 eV or more. Those starts moved HSE06's vertical levels by 0.4 eV, and formation energies in both HSE06 and r²SCAN by 0.2, apart from two sites in Si₃N₄. Where we compared them, HSE06's gaps of such cells lay from about 1.5 eV under measured ones (SiO₂ and AlN) to about 1 over (Nb₂O₅), so whether a level near an edge is in a real film's gap isn't settled.", "check_against_measurements": "In HSE06, eleven vertical levels in amorphous oxides were 0.9 eV from measured absorption, photoemission and detrapping energies (root mean square), which misses our bar of 0.6, though an absorption also has the attraction that these leave out. The error in a change was 1.2 eV, against 2.1 for predicting none. HSE06's thermodynamic levels in two silicate glasses failed against redox potentials in melts: under 80% of pairs were in order, and changes were worse than predicting none. A melt compensates each charge and these cells don't, and the errors follow the defect's charge, by about 1 eV for each unit.", "warnings": ["Some of these results are doubtful; see the notes after them."], "definitions": "A level is the Fermi level at which two relaxed charges are equal in energy, whatever barrier lies between them. A vertical level keeps the atoms of its first charge, and has no attraction between electron and hole. Each method's edges are its own highest filled and lowest empty levels of the same cell with nothing added. They can be tail states, and they and the film's own traps can lie on the miscoordinated atoms that a fast quench leaves. U is the level at which a charge gains an electron less that at which it loses one. It is given only at sites where every carrier is on or beside the defect, so its mean needn't be the difference of the mean levels. A carrier counts as spread if under about half of it lies in a sphere of 15 atoms' volume. So small a cell can't hold a shallow, hydrogen-like state. A state with no unpaired electron is spin-restricted. Each method has its own state of each charge, which is the lowest that it found, except that one with a spread carrier has to be 0.7 eV lower to count, and one with a carrier trapped elsewhere 0.5 eV. Charges that weren't tried can be lower, as the film itself can trap further carriers. A bond is any contact within 0.45 Å of the covalent radii's sum that no third atom bridges at over 80°. Formation energies have the Fermi level at the method's own valence edge, and exchange atoms with F₂ molecules. They leave out what the glass itself gained, where undoing the defect shows a gain. An atom's spin or share is that in its Voronoi cell.", "charges_tried": ["0", "−1"], "site": "5 of 6", "place_angstrom": [10.05, 5.7, 1.97], "the_host_cells_atoms_by_number_of_bonds_in_r2scan": {"Al": {"4": 16, "5": 10, "6": 2}, "O": {"2": 27, "3": 42, "4": 1}, "Si": {"4": 12, "5": 2}}, "structure_before_relaxing_made_from_the_r2scan_host": {"lattice_angstrom": [[11.009, -0.311, -0.228], [-0.307, 11.011, 0.206], [-0.23, 0.211, 10.823]], "positions_angstrom": {"Al1": [6.0, 6.7, 10.81], "Al2": [8.06, 6.81, 1.91], "Al3": [0.37, 4.8, 1.29], "Al4": [4.64, 6.06, 7.25], "Al5": [0.9, 2.07, 6.9], "Al6": [4.63, 9.27, 8.98], "Al7": [7.12, 8.75, 8.77], "Al8": [1.11, 8.43, 4.56], "Al9": [6.62, 0.71, 7.56], "Al10": [6.3, 3.85, 6.67], "Al11": [0.59, 6.85, 8.9], "Al12": [0.05, 7.91, 0.75], "Al13": [3.4, 9.08, 6.55], "Al14": [-0.31, 6.62, 5.74], "Al15": [2.68, 6.53, 0.57], "Al16": [4.84, 7.39, 2.57], "Al17": [1.22, 1.0, 9.64], "Al18": [4.71, 1.25, 10.15], "Al19": [0.21, 3.63, 4.38], "Al20": [6.1, 2.86, 4.04], "Al21": [9.0, 5.83, 9.9], "Al22": [4.12, 9.52, 1.2], "Al23": [1.09, 2.27, 1.63], "Al24": [0.47, 10.27, 6.88], "Al25": [3.29, 3.5, 5.77], "Al26": [4.14, 1.19, 2.29], "Al27": [9.71, 8.65, 3.17], "Al28": [2.98, 5.96, 4.7], "O29": [5.08, 4.39, 8.02], "O30": [6.64, 10.28, 4.28], "O31": [3.37, 5.22, 1.55], "O32": [9.57, 10.31, 3.63], "O33": [1.33, 3.64, 0.29], "O34": [3.64, 7.84, 1.3], "O35": [0.73, 3.86, 2.71], "O36": [11.27, 4.82, 8.83], "O37": [3.42, 10.2, 7.92], "O38": [9.53, 7.81, 12.54], "O39": [-0.74, 7.38, 10.05], "O40": [7.59, 7.9, 7.38], "O41": [7.44, 3.87, 5.0], "O42": [5.1, 1.23, 8.37], "O43": [0.92, 9.38, 3.14], "O44": [0.21, 7.14, 7.27], "O45": [4.15, 7.03, 4.07], "O46": [3.03, 1.08, 9.53], "O47": [4.92, 1.11, 3.83], "O48": [6.05, 10.01, 8.21], "O49": [10.23, 1.93, 3.92], "O50": [1.41, 6.71, 4.77], "O51": [5.23, 3.67, 2.74], "O52": [3.39, 5.31, 6.29], "O53": [10.36, 1.86, 0.96], "O54": [8.44, 0.55, 7.99], "O55": [6.32, 5.76, 6.58], "O56": [4.77, 2.99, 10.34], "O57": [8.71, 6.09, 5.76], "O58": [4.83, 5.66, 10.19], "O59": [2.82, 4.45, 9.2], "O60": [7.4, 10.8, 1.78], "O61": [1.57, 0.4, 7.8], "O62": [1.4, 3.33, 5.67], "O63": [1.69, 9.21, 6.05], "O64": [8.33, 5.56, 3.1], "O65": [8.27, 5.51, 8.35], "O66": [9.5, 4.51, 11.1], "O67": [4.2, 7.79, 7.51], "O68": [3.07, 4.32, 4.02], "O69": [7.25, 2.01, 3.01], "O70": [2.05, 7.24, 9.79], "O71": [1.07, 2.61, 8.75], "O72": [1.05, 0.82, 2.86], "O73": [1.0, 6.44, 1.28], "O74": [7.39, 2.65, 7.45], "O75": [6.27, 0.85, 5.9], "O76": [1.58, 0.84, 0.61], "O77": [9.24, 2.78, 9.27], "O78": [4.27, 9.83, 5.28], "O79": [5.08, 3.29, 5.51], "O80": [5.79, 8.08, 9.75], "O81": [0.28, 11.6, 5.72], "O82": [7.87, 8.38, 2.93], "O83": [10.21, 4.68, 4.69], "O84": [-0.73, 11.54, 9.81], "O85": [3.08, 2.0, 6.83], "O86": [10.14, 2.19, 6.81], "O87": [8.45, 9.37, 9.63], "O88": [7.81, 2.2, 0.4], "O89": [6.2, 6.7, 1.74], "O90": [7.98, 6.28, 0.12], "O91": [10.38, 7.8, 4.56], "O92": [9.98, 9.68, 7.44], "O93": [5.42, 9.14, 2.36], "O94": [0.95, 9.41, 0.73], "O95": [3.01, 2.53, 2.1], "O96": [3.02, 10.62, 2.09], "O97": [5.51, 1.0, 1.14], "O98": [4.38, 10.29, 10.47], "Si99": [3.69, 4.0, 2.53], "Si100": [7.77, 6.37, 7.09], "Si101": [7.14, 1.33, 1.6], "Si102": [8.93, 2.17, 7.82], "Si103": [6.91, 9.68, 2.84], "Si104": [8.55, 4.94, 4.53], "Si105": [4.4, 4.27, 9.52], "Si106": [9.3, 10.37, 8.72], "Si107": [1.29, 10.52, 1.91], "Si108": [3.41, 0.83, 7.93], "Si109": [1.3, 4.02, 9.49], "Si110": [9.34, 2.64, 0.05], "Si111": [5.34, 10.96, 4.97], "Si112": [10.85, 0.48, 3.82], "F113": [10.05, 5.7, 1.97]}}, "gap_in_hse06_ev": 5.68, "gap_in_r2scan_ev": 4.56, "levels": [{"charges": "0/−1", "above_valence_edge_in_hse06_ev": 1.22, "below_conduction_edge_in_hse06_ev": 4.46, "above_valence_edge_in_r2scan_ev": 0.47, "notes_on_hse06": ["Here the spin changes on the atoms beside the F, and hardly on the F itself."]}], "vertical_levels": [{"from_charge": "0", "to_charge": "−1", "above_valence_edge_in_hse06_ev": 3.59, "below_conduction_edge_in_hse06_ev": 2.09}], "gained_by_the_glass_itself_in_hse06_ev": 0.02, "gained_by_the_glass_itself_in_r2scan_ev": 0.04, "states_in_hse06": [{"charge": "0", "unpaired_electrons": 1, "carriers": "on or beside the defect", "lowest_of_the_charges_tried_at_fermi_levels": "below 1.22 eV", "formation_energy_in_hse06_ev": -0.63, "formation_energy_in_r2scan_ev": -0.94, "bonds_of_the_added_F": "Al at 1.91, Al at 1.97 Å", "atoms_with_most_spin": [{"atom": "O38", "spin": 0.8, "from_the_added_atom_angstrom": 2.7, "bonds": "Al at 1.81, Al at 1.90 Å"}, {"atom": "O43", "spin": 0.19, "from_the_added_atom_angstrom": 4.0, "bonds": "Si at 1.72, Al at 1.74 Å"}], "unpaired_electrons_tried_in_either_method": [1], "starts": {"HSE06": 1, "r²SCAN": 17}, "largest_force_ev_per_angstrom": 0.043, "relaxed_positions_of_atoms_that_moved_over_0.15_angstrom": {"Al2": [7.92, 6.44, 1.96], "Al3": [0.11, 5.03, 1.51], "Al4": [4.6, 6.03, 7.47], "Al10": [6.21, 3.72, 6.72], "Al11": [0.43, 6.88, 8.8], "Al12": [0.7, 7.97, 0.42], "Al15": [2.73, 6.26, 0.42], "Al16": [4.76, 7.3, 2.39], "Al20": [6.14, 2.55, 4.15], "Al22": [3.71, 9.43, 1.02], "Al26": [4.33, 1.37, 2.31], "Al27": [9.73, 8.75, 3.01], "O29": [4.75, 4.09, 7.91], "O30": [6.68, 9.95, 4.12], "O31": [3.6, 5.11, 1.48], "O33": [1.16, 3.78, 0.38], "O34": [3.73, 7.63, 0.98], "O38": [10.27, 8.72, 12.2], "O41": [7.42, 3.67, 5.19], "O43": [1.08, 9.43, 3.09], "O44": [0.09, 7.18, 7.17], "O45": [3.99, 7.1, 3.88], "O47": [5.08, 0.92, 3.83], "O51": [5.11, 3.19, 2.77], "O55": [6.28, 5.59, 6.83], "O58": [5.02, 5.73, 9.66], "O59": [2.76, 4.73, 9.59], "O64": [7.81, 5.42, 3.34], "O70": [1.74, 7.44, 9.88], "O73": [1.17, 6.43, 1.29], "O75": [6.51, 0.71, 5.78], "O78": [4.42, 9.69, 5.38], "O82": [8.02, 8.26, 2.52], "O84": [-0.64, 11.4, 9.82], "O89": [6.1, 6.46, 1.66], "O91": [10.36, 7.75, 4.32], "O93": [5.38, 9.0, 2.13], "O94": [1.79, 9.43, 0.73], "O96": [3.17, 10.8, 2.16], "Si103": [6.87, 9.5, 2.59], "Si104": [8.41, 4.83, 4.66], "Si107": [1.5, 10.66, 1.96], "Si109": [1.22, 4.1, 9.61], "Si111": [5.5, 10.74, 4.91], "F113": [9.78, 6.0, 1.94]}}, {"charge": "−1", "unpaired_electrons": 0, "lowest_of_the_charges_tried_at_fermi_levels": "above 1.22 eV", "formation_energy_in_hse06_ev": 0.6, "formation_energy_in_r2scan_ev": -0.48, "correction_included_in_hse06_ev": 0.17, "bonds_of_the_added_F": "Al at 1.72 Å", "other_minima": [{"uncorrected_energy_over_this_in_hse06_ev": 0.15, "unpaired_electrons": 0}], "unpaired_electrons_tried_in_either_method": [0], "starts": {"HSE06": 2, "r²SCAN": 16}, "largest_force_ev_per_angstrom": 0.013, "relaxed_positions_of_atoms_that_moved_over_0.15_angstrom": {"Al3": [0.17, 4.89, 1.48], "Al4": [4.62, 6.04, 7.49], "O29": [4.9, 4.04, 7.86], "O31": [3.49, 5.27, 1.49], "O38": [9.46, 7.97, 12.5], "O54": [8.48, 0.48, 7.87], "O55": [6.28, 5.66, 6.77], "O58": [5.04, 5.7, 9.58], "O59": [2.84, 4.46, 9.36], "O64": [7.9, 5.71, 3.34], "O66": [9.49, 4.39, 10.91], "O77": [9.25, 2.61, 9.23], "O89": [6.14, 6.64, 1.6], "Si105": [4.42, 4.17, 9.4], "F113": [9.95, 5.33, 2.18]}}], "notes_on_the_results": {"warnings": ["HSE06 often shares a hole between two O in silica, as at five of our six sites of Al there, where spin resonance finds it on one."]}}